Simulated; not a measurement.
{"formula": "La2Rh5Ga2Sn", "space_group": "P4/mbm", "property": "orbital make-up of the electronic states", "method": {"name": "r²SCAN, with Löwdin's projections of the states", "program": "our DFT code", "known_error": "In our tests on 61 crystals, our DFT code and VASP agreed within 0.05 eV on a centre and 1 point on a share nine times in ten, but another choice of orbitals often changes a share by 10 to 60% of itself, and typically moves a centre by 0.1 eV, or by 0.3 for an early metal's d and 0.7 for a metal's p."}, "notes": ["Our DFT code projects the states on free atoms' orbitals, made orthogonal by Löwdin's method, and our own script averages over energy, so counts and shares are approximate.", "A shell's centre is the mean energy of the middle 80% of its filled states, over all its element's atoms, and its marks are the means around their 10% and 90% points. Its count includes its share of the bonds, so a formally empty shell has one too.", "Energies are from the Fermi level, and states are counted down to −12 eV, or −17 for La 5d, Ga 4s, Ga 4p, Sn 5s and Sn 5p. A shell may have gaps between its marks, so its centre is a mean and needn't be a level. Weight in a distant band can pull a mark far out, and the centre too.", "Densities of states are of both spins, and are converged to about 5%, except beside narrow peaks and in dips. Those at the Fermi level are averaged over about 0.1 eV, so beside a steep edge they take in its tail.", "The rest of the states lies in shells that aren't named, such as most elements' outer s, or in no orbital, as between the atoms. Most metals' empty p shells aren't projected on, so their neighbours' counts and shares take in part of that weight.", "The d shell of La is wide enough to take in part of the neighbours' states, so its weight in the filled states and at the Fermi level can be too high.", "The f shell of La is empty in the free atom, so its count is mixed in from other states, and its weight in the filled states and at the Fermi level depends much on the projection.", "These states are calculated without spin–orbit coupling, which would split Sn 5p."], "structure": {"cell": {"a": 10.021, "c": 3.604}, "sites": [["La", "4g", 0.1767, 0.6767, 0], ["Rh", "2c", 0, 0.5, 0.5], ["Rh", "8j", 0.0677, 0.2113, 0.5], ["Ga", "4g", 0.3796, 0.8796, 0], ["Sn", "2a", 0, 0, 0]], "relaxed_in": "r²SCAN", "starting_structure": "a calculated one from the Alexandria database"}, "values": {"filled_shells": {"La 5d": {"electrons_per_atom": 2.1, "centre_eV": -3.05, "lower_mark_eV": -6.6, "upper_mark_eV": -1.0}, "La 4f": {"electrons_per_atom": 0.2, "centre_eV": -2.11, "lower_mark_eV": -3.9, "upper_mark_eV": -0.7}, "Rh 4d": {"electrons_per_atom": 8.4, "centre_eV": -2.39, "lower_mark_eV": -4.0, "upper_mark_eV": -1.1}, "Ga 4s": {"electrons_per_atom": 1.1, "centre_eV": -7.31, "lower_mark_eV": -8.4, "upper_mark_eV": -4.0}, "Ga 4p": {"electrons_per_atom": 2.0, "centre_eV": -3.33, "lower_mark_eV": -6.5, "upper_mark_eV": -0.9}, "Sn 5s": {"electrons_per_atom": 1.3, "centre_eV": -7.95, "lower_mark_eV": -9.0, "upper_mark_eV": -4.8}, "Sn 5p": {"electrons_per_atom": 2.7, "centre_eV": -3.16, "lower_mark_eV": -5.3, "upper_mark_eV": -0.8}}, "states_at_the_fermi_level_per_eV_per_atom": 0.29, "mean_states_per_eV_per_atom_in_ranges_from_the_fermi_level": {"−1.5 to 0 eV": 0.72, "−0.3 to 0 eV": 0.33, "0 to 0.3 eV": 0.27, "0 to 1.5 eV": 0.49}, "shares_at_the_fermi_level_percent": {"Rh 4d": 48, "La 5d": 14, "Ga 4p": 12, "Sn 5p": 10, "Ga 4s": 2, "La 4f": 2, "Sn 5s": 1, "the rest": 11}, "states_at_the_fermi_level_per_eV_per_atom_of_its_element": {"La 5d": 0.2, "La 4f": 0.024, "Rh 4d": 0.28, "Ga 4s": 0.029, "Ga 4p": 0.17, "Sn 5s": 0.044, "Sn 5p": 0.29}}, "ground_state": {"method": "r²SCAN", "program": "our DFT code", "energy_above_hull_meV_per_atom": 52, "magnetic_order": "none"}, "notes_on_the_results": {"notes": ["Within 1.5 eV of the Fermi level the density of states, per eV and atom and averaged over about 0.1 eV, is highest (1.56) at the lower end of that range. Within 1.5 eV of the Fermi level it is lowest (0.27) at +0.10 eV."]}, "run_times": {"this_property": ["Our DFT code, r²SCAN single point with density of states (20 atoms, 160 k-points, 882-point k-mesh for the density of states): 1.9 min on 16 vCPUs (Intel Xeon)."]}}